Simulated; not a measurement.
{"formula": "Co2Pd6Cu", "space_group": "P-6m2", "property": "magnetic ground state among collinear orders", "method": {"name": "r²SCAN", "program": "dft", "known_error": "On metals of V to Ni other than oxides and halides in our tests, it told rightly whether a magnet has a net moment or is an antiferromagnet in 82 of 96, made strong magnets' net moments 14% too large on average, and gave moments to 13 of 22 that have no magnetic order. Its competing phases and elements may have used any of our builds. Put on one zero, their energies agreed within 0.13 meV per atom in nine of ten, but about one magnetic run in fifty ended in another state."}, "notes": ["The moments are spins alone, and a site's is that within a sphere whose radius is about 0.4 of its atom's shortest bond.", "A label such as Pd1 counts that element's sites, in the structure's order.", "r²SCAN puts the magnetic metals Cr, Fe and Co too low in energy beside many of their compounds, so one that has been made can seem unstable, most of all where that element is among its competing phases.", "Plain r²SCAN's moments in the antiferromagnetic metals that we tested were about right where the measured ones are large, but 1 to 2 μB too high where those are about 2 μB or less. Plain r²SCAN also gives moments, small or large, to many metals that have no magnetic order."], "caution": "Some of these results are doubtful; see the notes after them.", "values": {"magnetic_order": "antiferromagnetic", "kind_of_order_is_decided_in_this_method": true, "net_moment_μB_per_formula_unit": 0.0, "site_moments_μB": {"Co": [2.26, -2.26], "Pd1": [0.09, -0.09], "Pd2": [0.32, -0.32], "Pd3": [0.28, -0.28]}, "list_of_orders": [{"order": "spins opposed in none of the Co–Co pairs at 2.71 Å, all at 6.82 Å and none at 13.09 Å", "energy_meV_per_magnetic_atom": -0.2}, {"order": "parallel spins", "energy_meV_per_magnetic_atom": 0}, {"order": "the ground state's order (spins opposed in none of the Co–Co pairs at 2.71 Å, all at 6.82 Å and all at 13.09 Å)", "energy_meV_per_magnetic_atom": 0.7}, {"order": "spins opposed in none of the Co–Co pairs at 2.71 Å, none at 6.82 Å and all at 13.09 Å", "energy_meV_per_magnetic_atom": 3.7}]}, "structure": {"cell": {"a": 2.703, "c": 19.969}, "sites": [["Co", "2g", 0, 0, 0.3284], ["Pd", "2g", 0, 0, 0.1058], ["Pd", "2h", "1/3", "2/3", 0.2245], ["Pd", "2h", "1/3", "2/3", 0.4323], ["Cu", "1c", "1/3", "2/3", 0]], "relaxed_in": "r²SCAN", "starting_structure": "a calculated one from the Alexandria database"}, "ground_state": {"method": "r²SCAN", "program": "dft", "energy_above_hull_meV_per_atom": 74}, "notes_on_the_results": {"notes": ["By their coarse meshes of k-points, the list's energies can be several meV off.", "Spins are parallel out to 5.41 Å, and opposed in all of the Co–Co pairs at 6.85 Å and in none at 7.15 Å. The spins form alternating (001) layers, 6.8 to 13.1 Å apart.", "This is the lowest state found from 12 collinear starts. The list's distances and energies, per Co, are from rougher runs with fewer k-points, on the structure relaxed from parallel spins. With the two compared states relaxed and with the full k-points, this state lies 4.4 meV per Co below parallel spins. The list leaves out further states, from +145 up."]}}